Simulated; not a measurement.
{"series": "The residual resistivity of NiAl (CsCl type) with Pt on sites of Ni", "what_changes": "their number", "about": "These values are gathered from the members' own records, and the series may have further members that aren't given here. A pair of members is compared in the methods that have both. The methods disagree on it if two put it in opposite orders, each by more than any stated margin, and it's otherwise too close to tell if one is within that margin. Signs are counted likewise. A percentage is null where the mean size is within the margin. Agreement between methods doesn't show that they're right.", "quantities": [{"quantity": "the residual resistivity, in µΩ·cm", "methods_and_checks": ["The Kubo–Greenwood formula on plane-wave DFT in VASP, with our own extrapolation from an added scattering rate η to none, in three random supercells of about 200 sites, with their atoms at rest after relaxations by a learned potential and then PBEsol. The cells' scatter leaves a value unsure by several per cent or more, in all the methods alike, so close members' order is unsure. We didn't calculate whether a crystal would hold so much disorder. We compared about 680 of our results with about 3 defects for each 100 sites, in PBEsol, with the dilute limit by another method and program, which they needn't match exactly. In hosts with ample carriers, about 530 defects with no spin gave a median of 0.99 times that limit, with four fifths between 0.78 and 1.22 times, and all between 0.3 and 2.5. Another 70 weak scatterers, whose limit is under 5 µΩ·cm, gave 0.8 to 2.3 times, and 34 that were run with spin 0.2 to 1.9. In semimetals and other hosts with few carriers, 46 gave 0.1 to 3.3 times. That leaves out the cases that we call unresolved and ten whose guests lay in another place, and no larger amount was compared. The functionals share these errors, so their spread is no bound on them. This method narrowly passed its lab check on crystals. r²SCAN (or PBEsol, for three with moments) was off by a factor of 1.32 on average, where our limit for passing is 1.35, against the measured residual resistivities of 21 crystals with 2 to 26% of vacancies or solutes. It gave 0.6 to 1.3 times the measured value, but 3.5 times for one nitride whose perfect crystal is unstable. It put in the right order all ten pairs that differ only in amount, and whose measured values differ by over 20%. None had interstitials or exchanged atoms, and none was of NiAl, TiN, Ru, Mo, Rh or Ir."], "members": [{"member": "6.1 for each 100 of all its sites, which is 12% of its Ni sites", "note": "Spin–orbit coupling, which these values lack, raised the resistivity of a lone defect of their sort by 26% in our other runs.", "r²SCAN": 5.4, "PBEsol": 5.2, "LDA": 5.2}, {"member": "25.0 for each 100 of all its sites, which is 50% of its Ni sites", "note": "Spin–orbit coupling, which these values lack, raised the resistivity of a lone defect of their sort by 26% in our other runs.", "r²SCAN": 12.1, "PBEsol": 11.9, "LDA": 11.8}], "agreement": {"margin": 2.0, "all methods": {"on_each_member's_sign": {"agree": 2, "disagree": 0}, "on_each_pair's_order": {"agree": 1, "disagree": 0}}, "PBEsol against r²SCAN": {"on_each_member's_sign": {"agree": 2, "disagree": 0}, "on_each_pair's_order": {"agree": 1, "disagree": 0}, "mean_difference": -0.2, "mean_absolute_difference_as_percent_of_the_mean_size": 2.3, "mean_absolute_difference_in_changes_between_members_as_percent_of_their_mean_size": 0.0}, "LDA against r²SCAN": {"on_each_member's_sign": {"agree": 2, "disagree": 0}, "on_each_pair's_order": {"agree": 1, "disagree": 0}, "mean_difference": -0.25, "mean_absolute_difference_as_percent_of_the_mean_size": 2.9, "mean_absolute_difference_in_changes_between_members_as_percent_of_their_mean_size": 1.5}}}]}